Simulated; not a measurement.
{"formula": "MgSiO3", "space_group": "R-3", "property": "the elastic constants, and the bulk, shear and Young's moduli, in a hybrid", "method": {"name": "small strains in a hybrid, starting from the crystal as relaxed in r²SCAN0", "program": "dft", "run_in": "r²SCAN0", "as_run": ["The DFT code strained the relaxed crystal in r²SCAN0. Its stresses are corrected for a coarse k-mesh by runs of r²SCAN."], "in_general": "The crystal is strained slightly along each independent direction, in the hybrid that relaxed it and its own magnetic order. Each cell's atoms are relaxed on a coarse k-mesh, and r²SCAN's change of stress on a fine one corrects for that, except in a magnetic or correlated insulator, or where a strain nearly closes r²SCAN's gap. The moduli are Hill's means at 0 K. The DFT code relaxes the crystal and each strained cell's atoms, and gives the stresses. Our own scripts combine them and fit the constants."}, "notes": ["The DFT code strained the relaxed crystal in r²SCAN0. Its stresses are corrected for a coarse k-mesh by runs of r²SCAN."], "structure": {"cell": {"a": 4.697, "c": 13.472}, "sites": [["Mg", "6c", 0, 0, 0.1406], ["Si", "6c", 0, 0, 0.3421], ["O", "18f", 0.0112, 0.3806, 0.9265]], "relaxed_in": "r²SCAN0", "starting_structure": "a calculated one from the Materials Project"}, "values": {"bulk_modulus_in_GPa": 227, "shear_modulus_in_GPa": 143, "Young's_modulus_in_GPa": 355}, "notes_on_the_results": {"notes": ["Elastic constants in GPa (atoms relaxed under strains of about 1%, x along a and y in the plane of a and b): C₁₁ = 496, C₁₂ = 163, C₁₃ = 87.9, C₃₃ = 400, C₄₄ = 117, C₁₄ = 18.2, C₁₅ = 29.3.", "A polycrystal, by Hill's mean: bulk modulus 227 GPa, shear modulus 143 GPa, Young's modulus 355 GPa, Poisson's ratio 0.24.", "Held at the hybrid's lattice and not its own, and with its atoms relaxed, r²SCAN gives a bulk modulus of 232 GPa and a shear modulus of 142 GPa."]}, "run_times": {"this_calculation": ["r²SCAN relaxation in a fixed cell for the elastic constants (10 atoms, 6×6×6 k-mesh, 5 steps): 8 s on 4 vCPUs (Intel Xeon).", "r²SCAN relaxation in a fixed cell for the elastic constants, 4 runs (10 atoms, 6×6×6 k-mesh): from 8 s (4 steps) to 10 s (5 steps) on 16 vCPUs (AMD EPYC), summing to 37 s.", "r²SCAN0 relaxation in a fixed cell for the elastic constants, 4 runs (10 atoms, 50 k-points, 3 steps): 6 to 13 s each on 16 vCPUs, summing to 34 s.", "r²SCAN single point for the elastic constants, 8 runs (10 atoms): from 4 s (50 k-points) to 10 s (6×6×6 k-mesh) on 4 vCPUs (Intel Xeon), summing to 58 s.", "Together these used 23 vCPU-minutes."]}}